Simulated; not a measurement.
{"property": "capture of carriers at a defect's level", "host": "rutile GeO₂", "formula": "GeO2", "space_group": "P4_2/mnm", "defect": "Hg on a site of Ge", "symbol": "Hg_Ge", "level": "(+1/0)", "series": ["Capture at the levels of Hg_Ge in rutile GeO₂", "Capture at the (+1/0) level of Hg_Ge in rutile GeO₂, alone and with a neighbouring defect", "Capture at the (+1/0) level of defects on a site of Ge in rutile GeO₂", "Capture at the (+1/0) level of Hg on a cation's site, in several hosts"], "method": "Every value is calculated by DFT, and not measured, in our plane-wave PAW DFT code. Each is under its method's name: the screened hybrid HSE06; DD-r²SCAN, which is r²SCAN with a share of 1/ε∞ = 0.249 of unscreened exact exchange; the middle-range hybrid HISS; or plain r²SCAN, whose gap is too narrow. The cell has 144 sites, on r²SCAN's lattice, with one mean-value k-point and smooth cutoffs centred on 510 eV (HSE06 and HISS) and 540 eV (DD-r²SCAN and r²SCAN). Each charge's start came from a search of many sites, shapes and spins in r²SCAN and HSE06. HSE06 relaxed those starts. To find two states that a downhill path joins, one charge's structure is then given the other charge and relaxed. Each method relaxed both states at those spins, and followed each along the line through the minima, with closed shells kept unpolarised. Lower electronic states were searched for at both minima's structures, and not at the other points. The points take a looser SCF tolerance than the default, which moved a test's energy by under 0.2 meV. Where the carrier leaves its orbital on the defect, the difference of the two curves is extended as a straight line. Levels have Kumagai and Oba's correction (Phys. Rev. B 89, 195205), and count from that method's own band edges. The ions beyond the cell are added, as a second vibration that a point charge displaces, to the relaxation energies, Huang–Rhys factors, light, barriers and cross-sections. Cross-sections follow Alkauskas, Yan and Van de Walle (Phys. Rev. B 90, 075202), on each method's anharmonic curves. All take HSE06's electron–phonon coupling with the bands within 26 meV of the edge, uncorrected for the cell's charge, and a point charge's Sommerfeld factor at HSE06's harmonic mean mass. That analysis is by our own code. There is no spin–orbit coupling, dispersion term, vibrational entropy or narrowing of the gap by vibrations.", "lab_check": {"result": "This kind missed most of the marks that were set before it was compared with measurements. Only its levels passed. The figures are HSE06's, mostly for Si, Ge and GaN, and no gate oxide or silicon nitride was checked.", "levels": "Passed in HSE06 and DD-r²SCAN, and missed in the other two. 55 of 57 were found, and missed by 0.13 eV on average (10% of the gap), and by up to 0.67. DD-r²SCAN's missed by 0.13, HISS's by 0.18 and r²SCAN's by 0.28. Differences within a host missed by 0.14 eV, which is 90% of their mean size, though those over 0.2 eV had the right sign in 93% of pairs. The only three in oxides (Ga₂O₃ and ZnO) were all about 0.4 eV too shallow (34 to 71% of their depth). HSE06's gaps of GaN and AlN are 8% too narrow, and the other hybrids' 5 to 16% too wide. Oxides' gaps may be further off.", "relaxation_energies": "Missed. 20 were too large by 0.17 eV on average (53% of the measured mean), as an offset and not a factor, and the other hybrids' were larger still. In GaN about 0.07 eV of that comes from how the measured ones are defined. Changes within a host were good to 28%, and those over 0.1 eV had the right sign in 96% of pairs. Ten phonon energies were 37% too low, largely as they leave out the ions beyond the cell.", "light": "Missed. All 16 energies were too low, by 0.45 eV on average (17%; DD-r²SCAN's missed by 12% and HISS's by 11%) and by up to 1.3 in ZnO, though changes over 0.2 eV within a host all had the right sign. Ten widths in GaN were within 11% on average, but their order was unreliable.", "cross_sections": "Missed badly. 30 of 44 got a value. The 16 that release under three times their relaxation energy were off by a median factor of 10, and by up to 10⁵. The other 14 were off by a median factor of about 6,000, and by up to 10¹⁰ or more, nearly all too low, as were all 7 at attractive centres.", "barriers": "Missed. The cross-sections' own had a value for only 11, which missed by 0.02 eV on average, or as much as their size. Of the 16 classical barriers on the curves, 8 were under 0.1 eV, and the rest were 0.12 to 2.3 eV. So a high barrier or a small cross-section here doesn't show that the real capture is slow."}, "known_error": "A random sample, of 69 levels of 25 defects, was repeated in HSE06 in a cell about twice as large, at one k-point. In gaps over 2 eV the levels moved by 0.3% of the gap on average, the relaxation energies by 1.5% of their mean and the barriers by 5% of theirs. In narrower gaps those were 1.3%, 7% and 27%, the last mostly in a few cases. Cross-sections typically moved under twofold, but at worst by over 10⁵ (in Ge). By the later, fuller set of those repeats, about one in nine distances between the minima, and one in seven Huang–Rhys factors, moved by 10% or more. Searching 26 crossings in all coordinates changed their barriers by about 20% of their mean, and lowered 5 by over 0.1 eV. In a small cell, VASP's HSE06 repeated 172 sums of the two relaxation energies to 0.3% of their mean in the wider gaps, and to 0.5% in the narrower. In one more it ended in another electronic state, and was 55% higher. A barrier that rests on an extended curve is rough. Searching 47 defects again, with three times the random moves, found a state that was over 0.1 eV lower at 5 of their 154 stable charges (3%), all in oxides.", "definitions": "Q is the mass-weighted distance along the straight line from the higher charge's minimum (x = 0) to the lower's (x = 1). A charge's relaxation energy is its energy at the other's structure above its own minimum. Its phonon energy is from the cell's curvature along Q about that minimum, and its Huang–Rhys factor counts the phonons in its relaxation. A barrier on the curves is the least classical energy at which the two states meet, with the carrier at its band's edge. Tunnelling or a crossing off the line can make a real activation energy far lower, and a repulsive centre's field adds to it. Marcus's is (released − λ)²/4λ, for the mean relaxation energy λ, where the two are within twofold. A capture is inverted if it releases more than the final charge's relaxation energy. Light's energies are vertical ones, between the level and that band's edge. They're given where they lie in the gap and both charges keep the carrier on the defect, and don't show that it glows. A width is at half height, for a Gaussian. It takes one vibration along the line for all those in the cell, and so is narrower than they would give wherever soft and stiff ones both take part. A cross-section is for direct capture by many phonons alone, into one final structure, and is the coefficient over √(3kT/m), with the density-of-states mass. It leaves out capture through excited or hydrogen-like states, other vibrations, Auger capture and light, so a real one can be far larger. The carrier is taken to be in its band, though many oxides trap holes by themselves. A host's atom between the sites, with an empty site beside it, has sometimes just swung aside by about 1 Å, with its bonds whole. A small v is a vacancy.", "notes_with_values_in_HSE06_unless_they_name_another_method": ["Some of these results are doubtful; see the notes after them."], "band_gap_eV": {"HSE06": 3.77, "DD-r²SCAN": 5.0, "HISS": 5.04, "r²SCAN": 2.5}, "level_above_valence_band_eV": {"HSE06": 0.53, "DD-r²SCAN": 0.92, "HISS": 0.92, "r²SCAN": -0.06}, "distance_between_the_minima_u½Å": {"HSE06": 1.16, "DD-r²SCAN": 1.2, "HISS": 1.25, "r²SCAN": 1.01}, "longest_move_of_an_atom_Å": {"HSE06": 0.09, "DD-r²SCAN": 0.1, "HISS": 0.1, "r²SCAN": 0.08}, "part_of_each_relaxation_energy_from_ions_beyond_the_cell_eV": 0.32, "states": [{"charge": 1, "net_spin_μB": 1, "structure_in_HSE06": "One Hg lies on a 6-fold site of Ge, with 6 O at 1.98 to 2.08 Å.", "relaxation_is_a_rough_one_from_an_extended_curve_in": "r²SCAN", "relaxation_energy_eV": {"HSE06": 0.83, "DD-r²SCAN": 0.88, "HISS": 0.97, "r²SCAN": 0.66}, "phonon_energy_meV": {"HSE06": 59, "DD-r²SCAN": 60, "HISS": 63, "r²SCAN": 53}, "Huang_Rhys_factor": {"HSE06": 12.0, "DD-r²SCAN": 13.0, "HISS": 14.0, "r²SCAN": 10.0}}, {"charge": 0, "net_spin_μB": 2, "structure_in_HSE06": "One Hg lies on a 6-fold site of Ge, with 6 O at 2.05 to 2.07 Å.", "relaxation_energy_eV": {"HSE06": 0.97, "DD-r²SCAN": 1.02, "HISS": 1.11, "r²SCAN": 0.76}, "phonon_energy_meV": {"HSE06": 61, "DD-r²SCAN": 62, "HISS": 63, "r²SCAN": 58}, "Huang_Rhys_factor": {"HSE06": 14.0, "DD-r²SCAN": 15.0, "HISS": 16.0, "r²SCAN": 11.0}}], "electron_capture": {"reaction": "Hg_Ge(+1) + e⁻ → Hg_Ge(0)", "centre": "attractive", "energy_released_eV": {"HSE06": 3.24, "DD-r²SCAN": 4.08, "HISS": 4.12, "r²SCAN": 2.56}, "Marcus's_barrier_eV": {"HSE06": 1.53, "DD-r²SCAN": "over 2.5", "HISS": 2.27, "r²SCAN": 1.2}, "emitted_light_eV": {"HSE06": 2.27, "DD-r²SCAN": 3.05, "HISS": 3.01, "r²SCAN": 1.8}, "its_width_at_0_K_eV": {"HSE06": 0.65, "DD-r²SCAN": 0.67, "HISS": 0.7, "r²SCAN": 0.58}, "absorbed_light_that_frees_the_carrier_eV": {"DD-r²SCAN": 4.96}, "doubts_on_the_cross_section": "In HSE06 the capture releases over three times its relaxation energy, where one vibration gives far too little, and other routes usually take over. The coupling along the line is very weak, as it is where symmetry forbids it, so other vibrations, or a band just past the edge, may carry the capture. An attractive centre often captures much faster through its hydrogen-like states.", "direct_multiphonon_cross_section_at_300_K_cm²": {"HSE06": "under 1e-24", "DD-r²SCAN": "under 1e-24", "HISS": "under 1e-24", "r²SCAN": "under 1e-24"}, "in_HSE06": {"coupling_eV_per_u½Å": 0.0001, "coupling_taken_at": "Hg_Ge(0)", "Sommerfeld_factor_at_300_K": 6.5}}, "hole_capture": {"reaction": "Hg_Ge(0) + h⁺ → Hg_Ge(+1)", "centre": "neutral", "energy_released_eV": {"HSE06": 0.53, "DD-r²SCAN": 0.92, "HISS": 0.92, "r²SCAN": -0.06}, "barrier_rests_on_an_extended_curve_in": "DD-r²SCAN", "barrier_on_the_curves_eV": {"HSE06": 0.03, "DD-r²SCAN": 0.0, "HISS": 0.0}, "Marcus's_barrier_eV": {"HSE06": 0.04, "DD-r²SCAN": 0.0, "HISS": 0.0, "r²SCAN": 0.21}, "absorbed_light_that_frees_the_carrier_eV": {"HSE06": 1.5, "DD-r²SCAN": 1.95, "HISS": 2.03, "r²SCAN": 0.7}, "doubts_on_the_cross_section": "The coupling along the line is very weak, as it is where symmetry forbids it, so other vibrations, or a band just past the edge, may carry the capture.", "direct_multiphonon_cross_section_at_300_K_cm²": {"HSE06": "under 1e-24", "DD-r²SCAN": "under 1e-24", "HISS": "under 1e-24", "r²SCAN": "under 1e-24"}, "in_HSE06": {"coupling_eV_per_u½Å": 0.0, "coupling_taken_at": "Hg_Ge(+1)", "Sommerfeld_factor_at_300_K": 1.0}}, "agreement_between_methods": {"the_level_lies": {"in the gap's lower half": "HSE06, DD-r²SCAN and HISS", "outside the gap": "r²SCAN"}, "the_lower_barrier_on_the_curves_is": {"the hole's": "HSE06, DD-r²SCAN, HISS and r²SCAN"}, "the_electron's_capture_is": {"inverted": "HSE06, DD-r²SCAN, HISS and r²SCAN"}, "the_hole's_capture_is": {"not inverted": "HSE06, HISS and r²SCAN", "inverted": "DD-r²SCAN"}, "range_of_λ_among_the_hybrids_as_percent_of_its_mean": 15}, "atoms_in_HSE06": {"orbital_that_takes_the_carrier": "By Löwdin's projections at x = 0.5 and one k-point, which can make like atoms differ, it has 22% on Hg1 (mostly d), 16% on O4 (mostly p), 16% on O3 (mostly p), 16% on O1 (mostly p) and 16% on O2 (mostly p), and 2% on the half of the atoms that is furthest from the defect.", "bonds_and_near_distances_that_change_most_Å_from_+1_to_0": ["O4–Hg1 1.982 → 2.073", "O1–Hg1 1.982 → 2.073", "O2–Hg1 1.982 → 2.073", "O3–Hg1 1.982 → 2.073", "Ge2–O1 1.946 → 1.875", "Ge1–O4 1.946 → 1.875"], "columns": "atom | place at x = 0, in Å from the defect's middle | move to x = 1, in Å | moments at x = 0 and 1, in μB | Bader charges likewise", "nearest_atoms": ["Hg1 | 0.00 0.00 0.00 | 0.00 0.00 0.00 | 0.24 0.55 | 1.78 1.62", "O1 | -0.88 0.88 -1.55 | -0.03 0.03 -0.08 | 0.04 0.21 | -1.06 -1.16", "O2 | 0.88 -0.88 1.55 | 0.03 -0.03 0.08 | 0.04 0.21 | -1.06 -1.16", "O3 | -0.88 0.88 1.55 | -0.03 0.03 0.08 | 0.04 0.21 | -1.06 -1.16", "O4 | 0.88 -0.88 -1.55 | 0.03 -0.03 -0.08 | 0.04 0.21 | -1.06 -1.16", "O5 | -1.47 -1.47 0.00 | 0.02 0.02 0.00 | 0.22 0.18 | -1.15 -1.17", "O6 | 1.47 1.47 0.00 | -0.02 -0.02 0.00 | 0.22 0.18 | -1.15 -1.17", "Ge1 | 2.25 -2.25 -1.44 | -0.02 0.02 -0.01 | 0.00 0.01 | 2.64 2.64", "Ge2 | -2.25 2.25 -1.44 | 0.02 -0.02 -0.01 | 0.00 0.01 | 2.64 2.64"]}, "curves_in_HSE06": {"columns": "x | Q in u½Å | the cell's energy in eV above its own minimum, of Hg_Ge(+1) | of Hg_Ge(0). Brackets mark a point that the curve leaves out, as one charge's electrons are changing their state there or before it, and a dash one that wasn't obtained.", "points": ["-1.94 | -2.25 | 2.624 | (6.332)", "-1.46 | -1.70 | 1.420 | 4.337", "-0.99 | -1.15 | 0.619 | 2.732", "-0.51 | -0.59 | 0.154 | 1.511", "0.00 | 0.00 | 0.000 | 0.642", "0.25 | 0.29 | 0.034 | 0.355", "0.50 | 0.58 | 0.134 | 0.155", "0.75 | 0.87 | 0.293 | 0.038", "1.00 | 1.16 | 0.506 | 0.000", "1.48 | 1.72 | (0.862) | 0.133", "2.02 | 2.35 | – | 0.588", "2.59 | 3.02 | – | 1.387", "3.21 | 3.74 | – | 2.584"]}, "host_crystal": {"primitive_cell_Å": ["0.0000 0.0000 2.8701", "4.4116 0.0000 0.0000", "0.0000 4.4116 0.0000"], "supercell_matrix": [[3, 0, 2], [-3, 2, 0], [-3, 0, 2]], "nearest_image_Å": 12.3, "means_over_directions_in_r²SCAN": {"optical_permittivity": 4.02, "static_permittivity": 13.1, "mean_longitudinal_optical_phonon_meV": 91}, "masses_of_one_band_and_valley_in_HSE06": {"electron": {"density_of_states": 0.27, "harmonic_mean": 0.27}, "hole": {"density_of_states": 1.3, "harmonic_mean": 1.3}}}, "notes_on_the_results": {"notes_with_values_in_HSE06_unless_they_name_another_method": ["In r²SCAN the level lies outside the gap, so one of the two charges would give up its carrier to a band.", "In r²SCAN the curves leave out one or more points at or between the minima, from where the energy or slope breaks from their trend, so barriers beyond that are less sure."]}, "run_times": ["HSE06 relaxation and search for lower electronic states in our DFT code, 3 runs (144 atoms): 26 to 49 s each on one H100.", "HSE06 in our DFT code: both charges' relaxations, the points of both curves, and the searches for lower electronic states (144 atoms): 194 s on one H100.", "HSE06 relaxation of the perfect supercell, and band edges in the primitive cell, in our DFT code (144 atoms): 15 s on one H100.", "HSE06 electron–phonon couplings with the band edges in our DFT code (144 atoms): 138 s on one H100.", "DD-r²SCAN in our DFT code: both charges' relaxations, the points of both curves, and the searches for lower electronic states (144 atoms): 209 s on one H100.", "DD-r²SCAN relaxation of the perfect supercell, and band edges in the primitive cell, in our DFT code (144 atoms): 16 s on one H100.", "HISS in our DFT code: both charges' relaxations, the points of both curves, and the searches for lower electronic states (144 atoms): 254 s on one H100.", "HISS relaxation of the perfect supercell, and band edges in the primitive cell, in our DFT code (144 atoms): 26 s on one H100.", "r²SCAN in our DFT code: both charges' relaxations, the points of both curves, and the searches for lower electronic states (144 atoms): 818 s on 32 vCPUs (AMD EPYC 9755).", "r²SCAN relaxation of the perfect supercell, and band edges in the primitive cell, in our DFT code (144 atoms): 33 s on 32 vCPUs (Intel Xeon)."]}